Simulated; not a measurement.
{"formula": "KCdAsBr6", "space_group": "P312", "property": "band gap", "method": {"name": "HSE06, without phonons or spin–orbit coupling, but for the values that name the coupling", "program": "dft", "known_error": "In our tests on 150 semiconductors to which it gave 1 to 4 eV, HSE06 missed the measured gap by 0.3 eV on average, and was up to about 1 eV too narrow in ionic ones."}, "notes": ["HSE06's band edges were sought on its k-mesh, at points where the ground state's bands lie at or near their edges, and where its own levels pointed to a narrower gap. So a place that symmetry doesn't fix is usually taken from those bands, and is only rough.", "The change that spin–orbit coupling makes to the gap is from HSE06 made self-consistent with it.", "In our tests on 16 gaps under 4 eV, HSE06 with the coupling was 0.2 eV narrower than measured on average, and it can be 1 eV narrower in an ionic crystal.", "Coordinates of k are in the reciprocal axes of the conventional cell."], "values": {"band_gap_eV": 3.8, "gap_type": "direct", "valence_top_at": "near k = (0.33, 0.33, 0.22)", "conduction_bottom_at": "near k = (0.33, 0.33, 0.22)", "least_direct_gap_eV": 3.8, "band_gap_with_spin_orbit_eV": 3.64, "gap_type_with_spin_orbit": "indirect, but nearly direct", "valence_top_with_spin_orbit_at": "near k = (0.1, 0.1, 0.48)", "least_direct_gap_with_spin_orbit_eV": 3.66}, "structure": {"cell": {"a": 7, "c": 6.95}, "sites": [["K", "1a", 0, 0, 0], ["Cd", "1d", "1/3", "2/3", 0.5], ["As", "1f", "2/3", "1/3", 0.5], ["Br", "6l", 0.375, 0.0115, 0.7249]], "relaxed_in": "r²SCAN+rVV10", "starting_structure": "a calculated one from the Alexandria database"}, "ground_state": {"method": "r²SCAN+rVV10", "program": "dft", "energy_above_hull_meV_per_atom": 50, "band_gap_eV": 3.23, "magnetic_order": "none"}, "notes_on_the_results": {"notes": ["The valence bands are as high at a point near k = (0.17, 0, 0.5), to within 0.01 eV."]}, "run_times": {"this_property": ["HSE06 single point with band energies (9 atoms, 3×3×3 k-mesh, bands at 6 k-points): 39 s on 16 vCPUs (Intel Xeon).", "r²SCAN+SOC single point with band energies (9 atoms, 3×3×3 k-mesh, with a search for the band edges over many further k-points): 6 s on 16 vCPUs (AMD EPYC).", "HSE06+SOC single point with band energies (9 atoms, 3×3×3 k-mesh, bands at 3 k-points): 4.1 min on 16 vCPUs (Intel Xeon).", "r²SCAN single point, 2 runs (9 atoms): 15 s (4×4×4 k-mesh) and 22 s (150 k-points) on 4 vCPUs (Intel Xeon).", "r²SCAN single point with band energies, 2 runs (9 atoms, 4×4×4 k-mesh): 13 s (bands at 25 k-points) and 32 s (bands at 36 k-points) on 4 vCPUs (Intel Xeon).", "Together these used 83 vCPU-minutes."]}}